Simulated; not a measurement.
{"material": "monolayer WSe₂ on W(110)", "family": "contacts to monolayer semiconductors", "design": {"channel": "WSe2", "contact": "W", "face": null}, "system": "monolayer WSe₂ on W(110)", "channel": "WSe₂", "contact": "W", "contact_structure": "bcc", "contact_face": "(110)", "method": "One unstrained sheet on a slab of the contact, relaxed in r²SCAN+rVV10 by our DFT code, with 0.1 eV of Gaussian smearing, from a structure that the learned potential PET-MAD had chosen and relaxed. The free sheet's HSE06 band edges, with spin–orbit shifts from r²SCAN in VASP, are placed by the electrostatic potential at the sheet's innermost atoms. The values are the cells' weighted mean.", "check_against_measurements": {"summary": "Against published spectra of 18 monolayers on clean conductors (such as those of Bruix et al.), hole barriers were 0.20 eV off (root mean square, and 0.64 at worst), and the change from one channel to another 0.13 eV off, while three monolayer transistors' electron barriers (Xing et al. and Liu et al.) were 0.16 to 0.63 eV under the calculated ones. The change from one contact to another is much less sure: in those spectra it was 0.23 eV off, no better than predicting no change (0.20), and in devices, mostly of thicker flakes that were calculated as one sheet, it was 0.34 eV off against 0.42, a gain that rests on one laboratory's series, with only 5 of 14 large calculated changes measured at half their size or more. One more measured contact gave no result, as its relaxation didn't settle. A later comparison, with one spectrum each of MoSSe, WSSe, PtTe₂, phosphorene, arsenene and PbI₂ (such as that of Sakano et al.), was worse: their hole barriers were 0.38 eV off (0.73 for phosphorene), and a change of channel 0.41 eV, against 0.73 for predicting none. Beyond those, only the dichalcogenides of Mo and W, PtSe₂, InSe and GaSe were compared. The other properties, the metallic compounds and most of the other contacts weren't.", "properties": {"electron barrier": {"bar": "missed, with an error of 0.23 eV in a change of contact in spectra, against 0.20 for predicting no change, though it met the bar in devices and, over all the spectra, for a change of channel", "least_change_taken_as_resolved": "0.45 eV"}, "hole barrier": {"bar": "missed, with an error of 0.23 eV in a change of contact in spectra, against 0.20 for predicting no change, though it met the bar in devices and, over all the spectra, for a change of channel", "least_change_taken_as_resolved": "0.45 eV"}}, "failed": {"a barrier's change between two contacts, against spectra": "an error in a change of 0.23 eV, against a bar of 0.40 and 0.20 for predicting no change, though it beat that against devices"}}, "limits": "This is an ideal, clean and static contact to an undoped sheet, unlike a metal that is evaporated straight onto one. The free sheet's edges are moved rigidly, which leaves out the contact's screening of the gap and the mixing of their states. Barriers read from transistors can be far lower. Only Fe, Co and Ni have spin, and no charge density wave is looked for. The sheet can shift one thin slab's work function by up to about 0.3 eV.", "caution": "Some of these results are doubtful; see the notes after them.", "definitions": "The electron barrier is the sheet's conduction edge less the Fermi level, and the hole barrier the Fermi level less its valence edge. The spacing is between the two facing planes of atoms. The work of separation parts the two without letting either relax.", "free_sheet": {"lattice_A": [3.299, 3.299], "ionisation_energy_eV": 5.229, "electron_affinity_eV": 3.48}, "values": {"electron_barrier_eV": 0.742, "hole_barrier_eV": 1.008, "work_function_of_slab_underside_eV": 4.955, "vacuum_level_change_on_adding_sheet_eV": -0.779, "rigid_work_of_separation_J_per_m2": 1.206, "spacing_between_outer_planes_A": 2.559}, "cells": [{"contact_thickness": "4 planes", "contact_strains": [0.0435, -0.0415], "area_A2": 84.82, "weight": 0.5, "values": {"electron_barrier_eV": 0.745, "hole_barrier_eV": 1.004, "work_function_of_slab_underside_eV": 4.987, "vacuum_level_change_on_adding_sheet_eV": -0.806, "rigid_work_of_separation_J_per_m2": 1.198, "spacing_between_outer_planes_A": 2.56}, "largest_force_eV_per_A": 0.035, "structure_from_learned_potential": {"cell_A": [[0.0, 5.714, 0.0], [-14.844, -2.857, 0.0], [0.0, 0.0, 26.554]], "symbols": ["W", "Se", "Se", "W", "Se", "Se", "W", "Se", "Se", "W", "Se", "Se", "W", "Se", "Se", "W", "Se", "Se", "W", "Se", "Se", "W", "Se", "Se", "W", "Se", "Se", "W", "W", "W", "W", "W", "W", "W", "W", "W", "W", "W", "W", "W", "W", "W", "W", "W", "W", "W", "W", "W", "W", "W", "W", "W", "W", "W", "W", "W", "W", "W", "W", "W", "W", "W", "W", "W", "W", "W", "W", "W", "W", "W", "W", "W", "W", "W", "W"], "positions_A": [[-19.28, 2.671, 17.878], [-19.296, 4.574, 19.554], [-19.321, 4.532, 16.179], [-15.999, 2.706, 17.86], [-15.986, 4.611, 19.51], [-16.05, 4.597, 16.129], [-17.667, 5.53, 17.856], [-17.63, 7.434, 19.542], [-17.636, 7.448, 16.208], [-12.692, 2.656, 17.829], [-12.716, 4.578, 19.487], [-12.678, 4.552, 16.159], [-14.363, 5.55, 17.801], [-14.341, 7.434, 19.501], [-14.38, 7.506, 16.14], [-9.41, 2.668, 17.815], [-9.379, 4.582, 19.475], [-9.422, 4.596, 16.163], [-11.054, 5.541, 17.835], [-11.044, 7.437, 19.51], [-11.062, 7.399, 16.115], [-6.089, 2.65, 17.86], [-6.118, 4.579, 19.506], [-6.017, 4.532, 16.144], [-7.728, 5.552, 17.794], [-7.767, 7.426, 19.496], [-7.726, 7.506, 16.127], [0.036, -0.077, 13.592], [-0.002, 2.851, 13.554], [-2.43, 1.867, 13.566], [-4.932, 1.008, 13.596], [-7.41, -0.001, 13.544], [-9.855, -0.99, 13.602], [-12.386, -1.832, 13.597], [-2.509, 4.741, 13.619], [-4.996, 3.851, 13.581], [-7.44, 2.808, 13.583], [-9.937, 1.906, 13.564], [-12.355, 0.95, 13.543], [-13.607, 1.904, 11.402], [-13.607, -0.952, 11.402], [-1.237, 0.952, 11.402], [-3.711, 0.0, 11.402], [-6.185, -0.952, 11.402], [-8.659, 3.809, 11.402], [-11.133, 2.857, 11.402], [-1.237, 3.809, 11.402], [-3.711, 2.857, 11.402], [-6.185, 1.904, 11.402], [-8.659, 0.952, 11.402], [-11.133, 0.0, 11.402], [-12.37, 0.952, 9.151], [-12.37, -1.904, 9.151], [0.0, 0.0, 9.151], [-2.474, 4.761, 9.151], [-4.948, 3.809, 9.151], [-7.422, 2.857, 9.151], [-9.896, 1.904, 9.151], [0.0, 2.857, 9.151], [-2.474, 1.904, 9.151], [-4.948, 0.952, 9.151], [-7.422, 0.0, 9.151], [-9.896, -0.952, 9.151], [-11.133, 0.0, 7.0], [-11.133, 2.857, 7.0], [-13.607, 1.904, 7.0], [-1.237, 3.809, 7.0], [-3.711, 2.857, 7.0], [-6.185, 1.904, 7.0], [-8.659, 0.952, 7.0], [-13.607, -0.952, 7.0], [-1.237, 0.952, 7.0], [-3.711, 0.0, 7.0], [-6.185, -0.952, 7.0], [-8.659, 3.809, 7.0]]}, "structure_after_dft": {"cell_A": [[0.0, 5.714, 0.0], [-14.844, -2.857, 0.0], [0.0, 0.0, 26.554]], "symbols": ["W", "Se", "Se", "W", "Se", "Se", "W", "Se", "Se", "W", "Se", "Se", "W", "Se", "Se", "W", "Se", "Se", "W", "Se", "Se", "W", "Se", "Se", "W", "Se", "Se", "W", "W", "W", "W", "W", "W", "W", "W", "W", "W", "W", "W", "W", "W", "W", "W", "W", "W", "W", "W", "W", "W", "W", "W", "W", "W", "W", "W", "W", "W", "W", "W", "W", "W", "W", "W", "W", "W", "W", "W", "W", "W", "W", "W", "W", "W", "W", "W"], "positions_A": [[-19.31, 2.674, 17.905], [-19.317, 4.597, 19.555], [-19.348, 4.543, 16.192], [-16.02, 2.729, 17.878], [-15.996, 4.643, 19.501], [-16.104, 4.619, 16.128], [-17.692, 5.563, 17.875], [-17.645, 7.462, 19.552], [-17.66, 7.47, 16.211], [-12.718, 2.674, 17.839], [-12.747, 4.603, 19.468], [-12.687, 4.557, 16.142], [-14.384, 5.578, 17.78], [-14.362, 7.445, 19.496], [-14.411, 7.552, 16.122], [-9.432, 2.708, 17.832], [-9.387, 4.621, 19.465], [-9.449, 4.62, 16.16], [-11.071, 5.56, 17.847], [-11.063, 7.465, 19.505], [-11.077, 7.415, 16.107], [-6.107, 2.695, 17.885], [-6.15, 4.606, 19.524], [-6.01, 4.54, 16.121], [-7.727, 5.564, 17.774], [-7.788, 7.443, 19.48], [-7.74, 7.556, 16.127], [0.042, -0.071, 13.593], [0.016, 2.838, 13.546], [-2.408, 1.863, 13.582], [-4.926, 1.022, 13.622], [-7.397, -0.003, 13.532], [-9.852, -0.979, 13.603], [-12.39, -1.843, 13.608], [-2.508, 4.744, 13.614], [-5.016, 3.864, 13.595], [-7.449, 2.806, 13.609], [-9.943, 1.901, 13.576], [-12.37, 0.96, 13.543], [-13.607, 1.904, 11.403], [-13.607, -0.952, 11.403], [-1.237, 0.952, 11.403], [-3.711, 0.0, 11.403], [-6.185, -0.952, 11.403], [-8.659, 3.809, 11.403], [-11.133, 2.857, 11.403], [-1.237, 3.809, 11.403], [-3.711, 2.857, 11.403], [-6.185, 1.904, 11.403], [-8.659, 0.952, 11.403], [-11.133, 0.0, 11.403], [-12.37, 0.952, 9.156], [-12.37, -1.904, 9.156], [0.0, 0.0, 9.156], [-2.474, 4.761, 9.156], [-4.948, 3.809, 9.156], [-7.422, 2.857, 9.156], [-9.896, 1.904, 9.156], [0.0, 2.857, 9.156], [-2.474, 1.904, 9.156], [-4.948, 0.952, 9.156], [-7.422, 0.0, 9.156], [-9.896, -0.952, 9.156], [-11.133, 0.0, 6.997], [-11.133, 2.857, 6.997], [-13.607, 1.904, 6.997], [-1.237, 3.809, 6.997], [-3.711, 2.857, 6.997], [-6.185, 1.904, 6.997], [-8.659, 0.952, 6.997], [-13.607, -0.952, 6.997], [-1.237, 0.952, 6.997], [-3.711, 0.0, 6.997], [-6.185, -0.952, 6.997], [-8.659, 3.809, 6.997]]}}, {"contact_thickness": "5 planes", "contact_strains": [0.0435, -0.0415], "area_A2": 84.82, "weight": 0.5, "values": {"electron_barrier_eV": 0.738, "hole_barrier_eV": 1.011, "work_function_of_slab_underside_eV": 4.924, "vacuum_level_change_on_adding_sheet_eV": -0.752, "rigid_work_of_separation_J_per_m2": 1.214, "spacing_between_outer_planes_A": 2.558}, "largest_force_eV_per_A": 0.036, "structure_from_learned_potential": {"cell_A": [[0.0, 5.714, 0.0], [-14.844, -2.857, 0.0], [0.0, 0.0, 28.8]], "symbols": ["W", "Se", "Se", "W", "Se", "Se", "W", "Se", "Se", "W", "Se", "Se", "W", "Se", "Se", "W", "Se", "Se", "W", "Se", "Se", "W", "Se", "Se", "W", "Se", "Se", "W", "W", "W", "W", "W", "W", "W", "W", "W", "W", "W", "W", "W", "W", "W", "W", "W", "W", "W", "W", "W", "W", "W", "W", "W", "W", "W", "W", "W", "W", "W", "W", "W", "W", "W", "W", "W", "W", "W", "W", "W", "W", "W", "W", "W", "W", "W", "W", "W", "W", "W", "W", "W", "W", "W", "W", "W", "W", "W", "W"], "positions_A": [[-19.279, 2.674, 20.124], [-19.294, 4.575, 21.8], [-19.32, 4.533, 18.424], [-15.995, 2.706, 20.105], [-15.985, 4.61, 21.756], [-16.048, 4.598, 18.375], [-17.665, 5.531, 20.101], [-17.627, 7.435, 21.786], [-17.634, 7.45, 18.454], [-12.69, 2.655, 20.075], [-12.714, 4.577, 21.734], [-12.675, 4.55, 18.406], [-14.361, 5.549, 20.047], [-14.339, 7.432, 21.747], [-14.376, 7.504, 18.386], [-9.408, 2.667, 20.064], [-9.378, 4.582, 21.723], [-9.42, 4.595, 18.412], [-11.052, 5.54, 20.082], [-11.042, 7.436, 21.757], [-11.059, 7.398, 18.364], [-6.088, 2.651, 20.108], [-6.116, 4.58, 21.753], [-6.018, 4.534, 18.394], [-7.727, 5.552, 20.043], [-7.765, 7.426, 21.745], [-7.724, 7.506, 18.376], [0.035, -0.076, 15.834], [-0.002, 2.851, 15.797], [-2.431, 1.869, 15.809], [-4.932, 1.009, 15.839], [-7.41, -0.001, 15.788], [-9.855, -0.99, 15.846], [-12.386, -1.833, 15.84], [-2.51, 4.742, 15.863], [-4.996, 3.851, 15.823], [-7.44, 2.808, 15.827], [-9.937, 1.906, 15.808], [-12.355, 0.95, 15.786], [-13.607, 1.904, 13.648], [-13.607, -0.952, 13.648], [-1.237, 0.952, 13.648], [-3.711, 0.0, 13.648], [-6.185, -0.952, 13.648], [-8.659, 3.809, 13.648], [-11.133, 2.857, 13.648], [-1.237, 3.809, 13.648], [-3.711, 2.857, 13.648], [-6.185, 1.904, 13.648], [-8.659, 0.952, 13.648], [-11.133, 0.0, 13.648], [-12.37, 0.952, 11.394], [-12.37, -1.904, 11.394], [0.0, 0.0, 11.394], [-2.474, 4.761, 11.394], [-4.948, 3.809, 11.394], [-7.422, 2.857, 11.394], [-9.896, 1.904, 11.394], [0.0, 2.857, 11.394], [-2.474, 1.904, 11.394], [-4.948, 0.952, 11.394], [-7.422, 0.0, 11.394], [-9.896, -0.952, 11.394], [-11.133, 0.0, 9.15], [-11.133, 2.857, 9.15], [-13.607, 1.904, 9.15], [-1.237, 3.809, 9.15], [-3.711, 2.857, 9.15], [-6.185, 1.904, 9.15], [-8.659, 0.952, 9.15], [-13.607, -0.952, 9.15], [-1.237, 0.952, 9.15], [-3.711, 0.0, 9.15], [-6.185, -0.952, 9.15], [-8.659, 3.809, 9.15], [-9.896, -0.952, 7.0], [-9.896, 1.904, 7.0], [-12.37, 0.952, 7.0], [0.0, 2.857, 7.0], [-2.474, 1.904, 7.0], [-4.948, 0.952, 7.0], [-7.422, 0.0, 7.0], [-12.37, -1.904, 7.0], [0.0, 0.0, 7.0], [-2.474, 4.761, 7.0], [-4.948, 3.809, 7.0], [-7.422, 2.857, 7.0]]}, "structure_after_dft": {"cell_A": [[0.0, 5.714, 0.0], [-14.844, -2.857, 0.0], [0.0, 0.0, 28.8]], "symbols": ["W", "Se", "Se", "W", "Se", "Se", "W", "Se", "Se", "W", "Se", "Se", "W", "Se", "Se", "W", "Se", "Se", "W", "Se", "Se", "W", "Se", "Se", "W", "Se", "Se", "W", "W", "W", "W", "W", "W", "W", "W", "W", "W", "W", "W", "W", "W", "W", "W", "W", "W", "W", "W", "W", "W", "W", "W", "W", "W", "W", "W", "W", "W", "W", "W", "W", "W", "W", "W", "W", "W", "W", "W", "W", "W", "W", "W", "W", "W", "W", "W", "W", "W", "W", "W", "W", "W", "W", "W", "W", "W", "W", "W"], "positions_A": [[-19.301, 2.679, 20.132], [-19.307, 4.601, 21.782], [-19.339, 4.548, 18.419], [-16.012, 2.734, 20.109], [-15.988, 4.646, 21.734], [-16.085, 4.623, 18.36], [-17.68, 5.565, 20.103], [-17.638, 7.464, 21.78], [-17.651, 7.472, 18.438], [-12.707, 2.678, 20.075], [-12.738, 4.609, 21.701], [-12.677, 4.563, 18.378], [-14.378, 5.586, 20.016], [-14.355, 7.453, 21.73], [-14.399, 7.556, 18.356], [-9.426, 2.719, 20.067], [-9.376, 4.628, 21.702], [-9.444, 4.627, 18.39], [-11.058, 5.567, 20.083], [-11.052, 7.472, 21.742], [-11.065, 7.423, 18.346], [-6.098, 2.7, 20.115], [-6.142, 4.611, 21.752], [-6.004, 4.545, 18.348], [-7.723, 5.568, 20.004], [-7.778, 7.448, 21.71], [-7.736, 7.563, 18.36], [0.045, -0.071, 15.831], [0.007, 2.838, 15.78], [-2.415, 1.864, 15.807], [-4.926, 1.02, 15.858], [-7.401, -0.007, 15.762], [-9.851, -0.976, 15.838], [-12.39, -1.84, 15.848], [-2.506, 4.747, 15.849], [-5.01, 3.865, 15.832], [-7.446, 2.802, 15.846], [-9.946, 1.907, 15.811], [-12.368, 0.954, 15.771], [-13.607, 1.904, 13.644], [-13.607, -0.952, 13.644], [-1.237, 0.952, 13.644], [-3.711, 0.0, 13.644], [-6.185, -0.952, 13.644], [-8.659, 3.809, 13.644], [-11.133, 2.857, 13.644], [-1.237, 3.809, 13.644], [-3.711, 2.857, 13.644], [-6.185, 1.904, 13.644], [-8.659, 0.952, 13.644], [-11.133, 0.0, 13.644], [-12.37, 0.952, 11.409], [-12.37, -1.904, 11.409], [0.0, 0.0, 11.409], [-2.474, 4.761, 11.409], [-4.948, 3.809, 11.409], [-7.422, 2.857, 11.409], [-9.896, 1.904, 11.409], [0.0, 2.857, 11.409], [-2.474, 1.904, 11.409], [-4.948, 0.952, 11.409], [-7.422, 0.0, 11.409], [-9.896, -0.952, 11.409], [-11.133, 0.0, 9.164], [-11.133, 2.857, 9.164], [-13.607, 1.904, 9.164], [-1.237, 3.809, 9.164], [-3.711, 2.857, 9.164], [-6.185, 1.904, 9.164], [-8.659, 0.952, 9.164], [-13.607, -0.952, 9.164], [-1.237, 0.952, 9.164], [-3.711, 0.0, 9.164], [-6.185, -0.952, 9.164], [-8.659, 3.809, 9.164], [-9.896, -0.952, 7.014], [-9.896, 1.904, 7.014], [-12.37, 0.952, 7.014], [0.0, 2.857, 7.014], [-2.474, 1.904, 7.014], [-4.948, 0.952, 7.014], [-7.422, 0.0, 7.014], [-12.37, -1.904, 7.014], [0.0, 0.0, 7.014], [-2.474, 4.761, 7.014], [-4.948, 3.809, 7.014], [-7.422, 2.857, 7.014]]}}], "notes_on_the_results": {"notes": ["the sheet is chemically bound, by over 1 J/m², so mixed states may lie in its gap, and the barriers only say where the free sheet's edges would lie"]}, "run_times": ["starting structure from the learned potential PET-MAD, 2 runs (75 to 87 atoms): 53 to 64 s each on 16 vCPUs (AMD EPYC).", "r²SCAN+rVV10 relaxation in our DFT code, 2 runs (75 to 87 atoms): 799 to 1,626 s each on 16 vCPUs (Intel Xeon).", "r²SCAN+rVV10 single point in our DFT code, 2 runs (75 to 87 atoms): 140 to 145 s each on 60 vCPUs (AMD EPYC).", "r²SCAN+rVV10 single points on the whole and its two parts in our DFT code, 2 runs (75 to 87 atoms): 249 to 706 s each on 16 vCPUs (AMD EPYC)."]}